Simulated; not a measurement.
{"material": "amorphous SiO₂/largely crystalline HfO₂ with an oxide layer of 75% Nd and 25% Mo", "family": "dipole layers between amorphous silica and largely crystalline hafnia", "design": {"dopant": "Nd", "codopant": "Mo", "share": 25}, "added_cations_1e14_per_cm2": {"Mo": 1.81, "Nd": 5.44}, "method": "Learned potentials made this structure. NEP89 quenched the two films, and PET-MAD relaxed them, and then, with every mass set to 25 u, melted the middle of the stack at 5000 K, held it at 3200 K for 4.5 ps, cooled it to 1400 K in 9 ps and then to 100 K, and relaxed it. r²SCAN in our DFT code at 500 eV (PAW, Γ point, dipole correction) then relaxed it for up to 12 steps, towards 0.12 eV/Å. Atoms tagged 0 stayed where the potentials put them, and those tagged 2 moved as one body. The undoped stacks' and crystalline oxides' values were calculated beforehand in our DFT code, with the same PAW files. A threshold shift is the vacuum step of a blank, which is the same stack with a layer of HfO₂, less this stack's. The learned potential is poor for open 4f shells, so it melted La in place of Nd, and only the DFT relaxation tells the two apart. There Nd is trivalent, with its 4f electrons held in the core, so their levels are left out of the gap.", "check_against_measurements": "This method missed its check: for six elements, differences between mean shifts were 0.32 V off, where 0.25 was allowed and predicting no change gives 0.44. That supports a large change's direction, and not its size. The other quantities are unchecked. No measured shift was compared for Mo. No measured shift was compared for Nd.", "limits": "There is no silicon channel, gate metal or fixed charge, and the layer was put at the interface by hand. The potentials have no explicit long-range electrostatics. PET-MAD's energies favour large dipoles more than r²SCAN's do, so it probably exaggerates differences between layers. The slab's free faces can set its gap. The melt's height is fixed by an assumed volume for each oxide, which the added thickness mostly repeats.", "note": "This is one small glass. Its step scatters from glass to glass by 0.6 to 1.2 V, depending on the layer, so only the mean of many is a prediction. A state's shares are as our DFT code divides it among the atoms, and another division would give other shares.", "caution": "Some of these results are doubtful; see the notes after them.", "zero_of_the_shifts": "The blank only adds HfO₂ to HfO₂, which should shift nothing, yet its vacuum step lies 0.26 ± 0.05 V from that of the stack with no layer, for an unknown cause. So the zero of these shifts is unsure by about that much, and those from the blank were mostly more negative than the measured ones.", "threshold_shift_of_all_cells_V": {"mean": -0.444, "standard_error": 0.076, "cells": 126, "mean_from_the_stack_with_no_layer": -0.181}, "r2SCAN": {"vacuum_step_hafnia_less_silica_eV": -0.299, "slab_gap_eV": 1.895, "highest_filled_state_shares": {"O": 0.95, "Si": 0.0, "Hf": 0.04, "Nd": 0.0, "Mo": 0.0}, "lowest_empty_state_shares": {"O": 0.41, "Si": 0.02, "Hf": 0.0, "Nd": 0.01, "Mo": 0.56}, "threshold_shift_V": -0.669, "largest_force_left_eV_per_angstrom": 0.1, "dopants": {"Mo": {"effective_coordination_number": 3.7, "oxygen_bond_angstrom": 1.756, "share_of_its_oxygens_on_Si": 0.5, "share_of_its_oxygens_on_Hf": 0.0}, "Nd": {"effective_coordination_number": 5.57, "oxygen_bond_angstrom": 2.412, "share_of_its_oxygens_on_Si": 0.52, "share_of_its_oxygens_on_Hf": 0.61}}, "Si_O_Si_bridges": 36, "oxygens_on_one_Si": 25, "O_O_bonds": 0}, "structure_from_the_learned_potentials": {"cell_angstrom": [10.5, 10.5, 30.0], "elements": "O O O Si O O Si O O Si Si Si O O Si Si O Si O Si O Si Si Si O O Si O Si O O O Si Si O O Si O O Si O O Si O O O O O O O O O O Si O Si Si O O Si O O O O O O O O Si O O O O Hf Hf O O O O O O O O Hf Hf O O Hf O O O Hf O O O O Hf Hf O O O O Hf O Hf O O O Hf O Hf Hf O O O O O Hf Hf Hf O O O Hf Hf O O Hf O Hf O O O Hf O Hf O O O O Hf O Hf O O Nd O O Mo O O O Nd O O Nd O Mo O O Nd O Nd Nd O O O", "tags": "01101111001111000100001000001101110101111011110100001100111001111000101021211221222121121211111111222211122221221211122112212211122222112112221111111111111111111111111", "positions_angstrom": [[9.99, 1.163, 5.45], [6.829, 1.099, 11.094], [6.42, 3.687, 15.377], [6.334, 0.602, 7.24], [10.379, 8.428, 9.401], [8.823, 3.097, 16.332], [8.094, 3.666, 14.971], [1.776, 6.844, 12.677], [8.33, 4.993, 7.943], [7.31, 4.896, 9.207], [0.498, 2.019, 9.348], [4.54, 8.978, 9.856], [8.472, 9.572, 10.672], [10.308, 3.169, 10.216], [10.016, 8.405, 7.831], [2.273, 7.023, 7.06], [2.165, 5.665, 6.162], [0.89, 7.046, 17.126], [5.89, 4.426, 8.526], [10.462, 2.546, 6.239], [2.137, 4.033, 8.232], [7.879, 7.685, 6.017], [6.295, 2.554, 10.58], [8.198, 4.75, 6.326], [9.816, 9.944, 7.33], [5.176, 10.099, 6.688], [4.969, 8.501, 6.91], [7.59, 0.715, 6.222], [5.102, 2.143, 18.305], [7.153, 5.991, 10.326], [8.616, 7.689, 7.454], [2.452, 2.111, 21.16], [0.164, 4.326, 11.329], [10.059, 9.647, 10.412], [2.608, 6.528, 8.585], [7.499, 3.341, 9.898], [9.007, 10.452, 6.005], [9.49, 5.272, 11.817], [4.793, 2.299, 9.977], [7.075, 10.228, 10.224], [3.342, 1.227, 11.911], [3.49, 7.952, 6.466], [6.085, 4.493, 16.782], [10.28, 7.959, 16.168], [10.424, 0.598, 9.898], [8.115, 8.903, 13.396], [8.546, 9.016, 5.253], [1.162, 5.298, 10.42], [6.987, 0.029, 8.605], [0.841, 7.789, 7.11], [8.214, 6.169, 5.483], [1.482, 3.083, 5.879], [3.453, 8.148, 10.789], [7.242, 8.923, 14.733], [6.249, 7.796, 6.172], [5.566, 3.624, 7.128], [2.359, 5.163, 9.396], [10.216, 5.781, 16.852], [2.116, 1.874, 9.619], [2.477, 4.132, 6.647], [10.492, 2.224, 7.822], [5.172, 6.145, 12.647], [5.91, 9.201, 10.696], [3.822, 10.401, 9.582], [6.381, 3.181, 17.902], [5.664, 2.043, 7.44], [4.088, 3.887, 6.499], [4.992, 8.235, 8.499], [3.484, 1.339, 10.314], [6.736, 4.058, 6.079], [3.671, 4.944, 10.409], [9.41, 3.754, 5.896], [3.557, 0.427, 22.733], [8.836, 0.572, 20.618], [2.144, 5.684, 23.218], [2.238, 5.581, 21.092], [1.986, 9.132, 21.15], [8.765, 2.185, 24.697], [8.767, 9.181, 24.699], [0.624, 7.946, 18.532], [1.029, 0.434, 22.932], [6.28, 3.935, 22.933], [0.707, 9.185, 24.744], [8.426, 6.837, 16.391], [10.061, 0.433, 24.325], [5.441, 0.602, 17.86], [10.454, 10.42, 19.796], [2.145, 9.183, 23.218], [4.755, 5.317, 16.599], [8.766, 5.685, 24.7], [3.681, 1.324, 15.046], [9.325, 4.231, 20.778], [10.159, 6.228, 20.5], [7.986, 2.48, 13.889], [8.097, 7.781, 18.438], [5.9, 9.19, 19.866], [1.621, 7.39, 20.276], [3.804, 6.526, 17.89], [8.808, 7.428, 22.74], [3.515, 9.181, 24.691], [8.809, 0.429, 22.742], [0.707, 2.184, 24.746], [8.487, 7.318, 20.405], [3.305, 7.813, 19.372], [0.561, 4.082, 17.532], [6.281, 0.436, 22.932], [3.556, 3.931, 22.735], [1.028, 3.934, 22.93], [4.808, 7.434, 24.32], [4.32, 5.16, 19.281], [7.397, 9.185, 23.225], [2.143, 2.185, 23.217], [8.145, 9.201, 21.085], [5.955, 2.184, 24.746], [4.041, 2.765, 17.301], [9.366, 4.144, 18.81], [2.456, 0.585, 18.462], [4.808, 0.433, 24.318], [10.061, 3.933, 24.324], [6.567, 9.335, 18.086], [1.472, 0.184, 15.832], [1.03, 7.433, 22.932], [6.282, 7.435, 22.934], [2.465, 1.728, 16.72], [4.808, 3.933, 24.319], [5.955, 5.683, 24.747], [7.688, 5.596, 21.035], [8.363, 2.503, 18.213], [2.819, 9.214, 13.414], [7.395, 2.185, 23.224], [3.514, 2.182, 24.688], [3.516, 5.685, 24.689], [0.708, 5.682, 24.744], [10.061, 7.433, 24.324], [2.374, 7.566, 16.483], [3.343, 3.95, 20.433], [3.558, 7.429, 22.733], [7.876, 2.463, 20.358], [8.144, 0.477, 18.565], [8.806, 3.932, 22.742], [7.396, 5.684, 23.226], [5.955, 9.186, 24.746], [1.163, 1.576, 19.751], [10.213, 2.34, 20.945], [1.423, 3.215, 15.944], [5.848, 1.629, 13.959], [1.838, 3.436, 19.045], [3.558, 3.989, 13.218], [4.529, 4.698, 12.012], [10.484, 1.971, 17.988], [0.934, 3.536, 12.505], [0.552, 9.299, 11.689], [7.894, 6.586, 12.595], [4.691, 2.275, 19.85], [7.004, 7.304, 14.974], [1.782, 1.881, 13.583], [7.925, 9.243, 16.229], [2.133, 8.363, 12.085], [8.506, 5.2, 14.662], [5.913, 3.422, 11.969], [10.22, 9.938, 17.328], [7.304, 5.435, 17.226], [3.964, 10.155, 20.295], [3.675, 9.35, 15.746], [1.814, 5.767, 17.95], [5.902, 9.88, 14.655], [5.087, 8.226, 17.274]]}, "structure_after_r2SCAN": {"cell_angstrom": [10.5, 10.5, 30.0], "elements": "O O O Si O O Si O O Si Si Si O O Si Si O Si O Si O Si Si Si O O Si O Si O O O Si Si O O Si O O Si O O Si O O O O O O O O O O Si O Si Si O O Si O O O O O O O O Si O O O O Hf Hf O O O O O O O O Hf Hf O O Hf O O O Hf O O O O Hf Hf O O O O Hf O Hf O O O Hf O Hf Hf O O O O O Hf Hf Hf O O O Hf Hf O O Hf O Hf O O O Hf O Hf O O O O Hf O Hf O O Nd O O Mo O O O Nd O O Nd O Mo O O Nd O Nd Nd O O O", "tags": "01101111001111000100001000001101110101111011110100001100111001111000101021211221222121121211111111222211122221221211122112212211122222112112221111111111111111111111111", "positions_angstrom": [[9.99, 1.163, 5.45], [6.768, 1.1, 11.08], [6.421, 3.444, 15.1], [6.334, 0.602, 7.24], [10.366, 8.417, 9.397], [8.861, 2.871, 15.956], [8.073, 3.436, 14.623], [1.842, 6.786, 12.709], [8.33, 4.993, 7.943], [7.31, 4.896, 9.207], [0.525, 2.009, 9.345], [4.537, 8.96, 9.866], [8.49, 9.644, 10.631], [10.312, 3.171, 10.157], [10.016, 8.405, 7.831], [2.273, 7.023, 7.06], [2.165, 5.665, 6.162], [0.98, 6.934, 16.785], [5.89, 4.426, 8.526], [10.462, 2.546, 6.239], [2.137, 4.033, 8.232], [7.879, 7.685, 6.017], [6.277, 2.569, 10.556], [8.198, 4.75, 6.326], [9.816, 9.944, 7.33], [5.176, 10.099, 6.688], [4.969, 8.501, 6.91], [7.59, 0.715, 6.222], [5.199, 1.971, 18.03], [7.1, 6.018, 10.282], [8.616, 7.689, 7.454], [2.538, 1.941, 20.824], [0.151, 4.318, 11.286], [10.078, 9.638, 10.417], [2.608, 6.528, 8.585], [7.499, 3.357, 9.911], [9.007, 10.452, 6.005], [9.466, 5.277, 11.659], [4.811, 2.295, 9.89], [7.067, 10.232, 10.223], [3.486, 1.312, 11.914], [3.49, 7.952, 6.466], [6.152, 4.292, 16.498], [10.345, 7.83, 15.855], [10.507, 0.571, 9.895], [8.119, 8.723, 13.144], [8.546, 9.016, 5.253], [1.177, 5.305, 10.416], [6.987, 0.029, 8.605], [0.841, 7.789, 7.11], [8.214, 6.169, 5.483], [1.482, 3.083, 5.879], [3.457, 8.081, 10.749], [7.3, 8.811, 14.514], [6.249, 7.796, 6.172], [5.566, 3.624, 7.128], [2.37, 5.159, 9.398], [10.313, 5.644, 16.516], [2.144, 1.886, 9.634], [2.477, 4.132, 6.647], [10.492, 2.224, 7.822], [5.16, 6.125, 12.642], [5.91, 9.193, 10.696], [3.804, 10.382, 9.619], [6.481, 2.982, 17.609], [5.664, 2.043, 7.44], [4.088, 3.887, 6.499], [4.992, 8.235, 8.499], [3.524, 1.355, 10.305], [6.736, 4.058, 6.079], [3.672, 4.896, 10.404], [9.41, 3.754, 5.896], [3.634, 0.257, 22.398], [8.886, 0.395, 20.286], [2.222, 5.513, 22.883], [2.312, 5.405, 20.743], [2.061, 8.984, 20.815], [8.843, 2.015, 24.362], [8.845, 9.011, 24.364], [0.714, 7.825, 18.199], [1.107, 0.264, 22.598], [6.358, 3.765, 22.598], [0.785, 9.014, 24.41], [8.498, 6.688, 16.187], [10.138, 0.263, 23.99], [5.488, 0.44, 17.516], [10.506, 10.258, 19.468], [2.223, 9.013, 22.883], [4.853, 5.164, 16.284], [8.844, 5.515, 24.365], [3.751, 1.191, 14.914], [9.34, 4.033, 20.431], [10.206, 6.057, 20.148], [7.932, 2.259, 13.544], [8.149, 7.61, 18.123], [5.962, 9.107, 19.583], [1.72, 7.236, 19.945], [3.908, 6.398, 17.569], [8.886, 7.258, 22.405], [3.593, 9.011, 24.356], [8.886, 0.259, 22.407], [0.784, 2.014, 24.411], [8.548, 7.132, 20.115], [3.404, 7.654, 19.064], [0.678, 3.972, 17.222], [6.359, 0.266, 22.597], [3.633, 3.761, 22.4], [1.105, 3.763, 22.595], [4.886, 7.263, 23.984], [4.418, 5.001, 18.955], [7.474, 9.014, 22.89], [2.221, 2.014, 22.882], [8.224, 9.03, 20.75], [6.032, 2.014, 24.411], [4.11, 2.646, 17.092], [9.499, 3.95, 18.456], [2.574, 0.389, 18.257], [4.886, 0.262, 23.983], [10.138, 3.763, 23.989], [6.63, 9.209, 17.819], [1.55, 0.054, 15.637], [1.108, 7.263, 22.597], [6.359, 7.265, 22.599], [2.522, 1.588, 16.58], [4.886, 3.763, 23.984], [6.033, 5.513, 24.412], [7.74, 5.412, 20.699], [8.481, 2.324, 17.841], [2.905, 9.2, 13.291], [7.473, 2.015, 22.889], [3.591, 2.012, 24.353], [3.593, 5.515, 24.354], [0.786, 5.512, 24.409], [10.138, 7.263, 23.989], [2.471, 7.438, 16.157], [3.442, 3.796, 20.104], [3.635, 7.259, 22.398], [7.962, 2.325, 19.99], [8.227, 0.308, 18.227], [8.883, 3.762, 22.407], [7.474, 5.514, 22.891], [6.033, 9.016, 24.411], [1.209, 1.418, 19.464], [10.272, 2.168, 20.642], [1.532, 3.06, 15.648], [5.775, 1.443, 13.707], [1.952, 3.241, 18.687], [3.478, 4.009, 13.243], [4.478, 4.68, 12.042], [10.615, 1.786, 17.639], [0.888, 3.508, 12.452], [0.563, 9.241, 11.682], [7.821, 6.449, 12.514], [4.813, 2.069, 19.583], [7.074, 7.193, 14.817], [1.855, 1.906, 13.539], [8.021, 9.207, 15.957], [2.142, 8.292, 12.051], [8.441, 4.98, 14.331], [5.842, 3.402, 11.945], [10.273, 9.78, 17.057], [7.403, 5.204, 16.929], [4.001, 10.063, 20.027], [3.753, 9.288, 15.552], [1.901, 5.641, 17.633], [5.927, 9.728, 14.41], [5.165, 8.085, 16.985]]}, "notes_on_the_results": {"known_limit": "Where our DFT code holds a lanthanide's 4f shell in the core, it uses pslibrary's PAW files with an added f projector. That projector was set by agreement with VASP, so a repeat in VASP isn't wholly independent. "}, "run_times": ["melt and quench of 2 cells with the learned potential PET-MAD, 64 runs (167 atoms): 3,159 to 6,174 s each on 4 vCPUs (AMD EPYC).", "r²SCAN relaxation in our DFT code, 128 runs (167 atoms): 173 to 892 s each on 16 vCPUs (AMD EPYC, Intel Xeon).", "HSE06 single point in our DFT code, 4 runs (167 atoms): 528 to 905 s each on 16 vCPUs (AMD EPYC)."]}